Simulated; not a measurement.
{"formula": "CoAl2S4", "space_group": "Fd-3m", "property": "band gap", "method": {"name": "HSE06, without phonons or spin–orbit coupling", "program": "dft", "known_error": "In our tests on 44 magnetic insulators of 3d metals, HSE06 missed the measured gap, mostly an edge of absorption, by 0.7 eV on average, and was usually too wide."}, "notes": ["Whether the gap is direct is judged in the zone of the magnetic cell, which is twice as large as the crystal's primitive cell and folds its bands.", "HSE06 can open a false gap in a magnetic chalcogenide, pnictide or intermetallic compound of V, Cr, Fe, Co or Ni that is really a metal, or make a real gap far too wide: in one of our tests three times the measured one.", "The remaining notes are on the crystal's structure and ground state.", "r²SCAN can choose the wrong magnetic order, or give one to a crystal that really has none."], "values": {"band_gap_eV": 2.37, "gap_type": "indirect", "least_direct_gap_eV": 2.65}, "structure": {"origin_choice": 2, "cell": {"a": 9.968}, "sites": [["Co", "8a", 0.125, 0.125, 0.125], ["Al", "16d", 0.5, 0.5, 0.5], ["S", "32e", 0.2582, 0.2582, 0.2582]], "relaxed_in": "r²SCAN", "starting_structure": "a guess, made by putting other elements into another crystal's structure, and relaxing or resizing it with learned potentials"}, "ground_state": {"method": "r²SCAN", "program": "dft", "energy_above_hull_meV_per_atom": 0, "band_gap_eV": 1.21, "magnetic_order": "antiferromagnetic"}, "run_times": {"this_property": ["HSE06 single point with band energies (28 atoms, 3×3×3 k-mesh, bands at 11 k-points, spin-polarised): 66 s on 16 vCPUs (AMD EPYC)."]}}